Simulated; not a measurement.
{"formula": "Ba2Sr4Sb3O2", "space_group": "I4/mmm", "property": "plasma frequency and Fermi velocity", "method": {"name": "r²SCAN+rVV10", "program": "The DFT code and BoltzTraP2 26.3.1", "known_error": "In our tests on 28 metals, its plasma frequencies missed the measured ones by 13% in the median and were mostly too high, most of all in the magnets Fe and FeSn, at 1.7 and 2.6 times the measured."}, "notes": ["BoltzTraP2 interpolated the bands from 180 irreducible k-points. The sums over the Fermi surface are at 300 K, without spin–orbit coupling. The plasma frequency is Drude's, unscreened. All electrons are taken to have one mean free path λ, which isn't calculated. Correlations that make electrons heavier are left out."], "values": {"plasma_frequency_eV": 1.71, "rms_fermi_velocity_1e5_m_per_s": 2.74, "resistivity_times_mean_free_path_1e-16_ohm_m2": 50.5, "lowest_plasma_frequency_eV": 0.64, "highest_plasma_frequency_eV": 2.04, "resistivity_times_mean_free_path_along_best_axis_1e-16_ohm_m2": 35.4, "resistivity_times_mean_free_path_along_worst_axis_1e-16_ohm_m2": 336}, "structure": {"cell": {"a": 5.059, "c": 27.019}, "sites": [["Ba", "4e", 0, 0, 0.3073], ["Sr", "8g", 0, 0.5, 0.0817], ["Sb", "2a", 0, 0, 0], ["Sb", "4e", 0, 0, 0.1707], ["O", "4e", 0, 0, 0.4015]], "relaxed_in": "r²SCAN+rVV10", "starting_structure": "a calculated one from the Alexandria database"}, "ground_state": {"method": "r²SCAN+rVV10", "program": "dft", "energy_above_hull_meV_per_atom": 90, "magnetic_order": "none"}, "notes_on_the_results": {"notes": ["The plasma frequency is 2.04 eV in the ab plane and 0.64 along c, with a root mean square of 1.71. On their own k-mesh, these sums have 0.47 states per eV and atom at the Fermi level.", "The resistivity times λ is 35.4 × 10⁻¹⁶ Ω m² in the ab plane and 336 along c, with a harmonic mean of 50.5."]}, "run_times": {"this_property": ["r²SCAN+rVV10 single point with band energies, 5 runs (11 atoms, 128 k-points): from 9 s (bands at 30 k-points) to 75 s (bands at 320 k-points) on 16 vCPUs (AMD EPYC), summing to 2.8 min.", "BoltzTraP2, band interpolation and Boltzmann transport, 3 runs (11 atoms, 7 bands): from 3 s (30 irreducible k-points) to 4 s (180 irreducible k-points) on 4 vCPUs (Intel Xeon), summing to 10 s.", "Together these used 46 vCPU-minutes."]}}